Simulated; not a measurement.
{"material": "amorphous SiO₂/largely crystalline HfO₂ with an oxide layer of 75% La and 25% Tc", "family": "dipole layers between amorphous silica and largely crystalline hafnia", "design": {"dopant": "La", "codopant": "Tc", "share": 25}, "added_cations_1e14_per_cm2": {"La": 5.44, "Tc": 1.81}, "method": "Learned potentials made this structure. NEP89 quenched the two films, and PET-MAD relaxed them, and then, with every mass set to 25 u, melted the middle of the stack at 5000 K, held it at 3200 K for 4.5 ps, cooled it to 1400 K in 9 ps and then to 100 K, and relaxed it. r²SCAN at 500 eV (PAW, Γ point, dipole correction) then relaxed it for up to 12 steps, towards 0.12 eV/Å. Atoms tagged 0 stayed where the potentials put them, and those tagged 2 moved as one body. The undoped stacks' and crystalline oxides' values were calculated beforehand in the DFT code, with the same PAW files. A threshold shift is the vacuum step of a blank, which is the same stack with a layer of HfO₂, less this stack's. In trials with Tc alone, no chain of bonds joined the silica to the hafnia in 8 of 11 cells. The shift of such a cell is that of two separate faces with the oxide between them, and not of a bonded gate stack.", "check_against_measurements": "This method missed its check: for six elements, differences between mean shifts were 0.32 V off, where 0.25 was allowed and predicting no change gives 0.44. That supports a large change's direction, and not its size. The other quantities are unchecked. No measured shift was compared for Tc.", "limits": "There is no silicon channel, gate metal or fixed charge, and the layer was put at the interface by hand. The potentials have no explicit long-range electrostatics. PET-MAD's energies favour large dipoles more than r²SCAN's do, so it probably exaggerates differences between layers. The slab's free faces can set its gap. The melt's height is fixed by an assumed volume for each oxide, which the added thickness mostly repeats.", "note": "This is one small glass. Its step scatters from glass to glass by 0.6 to 1.2 V, depending on the layer, so only the mean of many is a prediction. A state's shares are as the DFT code divides it among the atoms, and another division would give other shares.", "zero_of_the_shifts": "The blank only adds HfO₂ to HfO₂, which should shift nothing, yet its vacuum step lies 0.26 ± 0.05 V from that of the stack with no layer, for an unknown cause. So the zero of these shifts is unsure by about that much, and those from the blank were mostly more negative than the measured ones.", "threshold_shift_of_all_cells_V": {"mean": -0.511, "standard_error": 0.071, "cells": 113, "mean_from_the_stack_with_no_layer": -0.247}, "r2SCAN": {"vacuum_step_hafnia_less_silica_eV": 0.123, "slab_gap_eV": 0.752, "highest_filled_state_shares": {"O": 0.95, "Si": 0.0, "Hf": 0.05, "La": 0.0, "Tc": 0.0}, "lowest_empty_state_shares": {"O": 0.5, "Si": 0.01, "Hf": 0.0, "La": 0.01, "Tc": 0.48}, "threshold_shift_V": -0.67, "largest_force_left_eV_per_angstrom": 1.567, "dopants": {"La": {"effective_coordination_number": 5.66, "oxygen_bond_angstrom": 2.431, "share_of_its_oxygens_on_Si": 0.52, "share_of_its_oxygens_on_Hf": 0.52}, "Tc": {"effective_coordination_number": 4.34, "oxygen_bond_angstrom": 1.765, "share_of_its_oxygens_on_Si": 0.2, "share_of_its_oxygens_on_Hf": 0.3}}, "Si_O_Si_bridges": 41, "oxygens_on_one_Si": 14, "O_O_bonds": 0}, "structure_from_the_learned_potentials": {"cell_angstrom": [10.5, 10.5, 30.0], "elements": "O O Si Si O O O O O Si O O O Si Si Si O O Si O Si O O Si O Si O Si O O O O O O O Si Si O Si O Si Si Si O O O Si Si O Si O O O O Si O O Si O O O O O O Si O O O O O Si O Hf O O O O Hf Hf Hf O O O O O Hf O Hf O Hf O O O O Hf Hf O O Hf O O O Hf Hf Hf O O O O Hf O O Hf O O Hf Hf O O O O O O O O Hf O Hf O O O O Hf O O O Hf Hf O Hf O O Hf O O O La La Tc O La O O O La O Tc O O O O O La O O O La O", "tags": "010111000101001111101011001110110110000000100001010000011011101101010011221212221111212121112222121211121222112221121122122111121112122122211212111111111111111111111111", "positions_angstrom": [[4.548, 9.423, 6.172], [9.731, 3.468, 9.293], [1.286, 8.733, 8.782], [0.064, 3.479, 10.66], [5.842, 6.757, 16.711], [3.207, 1.57, 10.344], [8.358, 1.677, 8.343], [8.595, 7.397, 7.636], [8.01, 4.345, 7.448], [5.293, 5.491, 9.773], [7.079, 8.586, 5.683], [0.804, 1.988, 10.802], [4.397, 6.359, 8.559], [4.321, 5.8, 7.063], [1.786, 7.375, 15.544], [4.763, 2.15, 13.859], [8.317, 8.256, 10.068], [7.248, 3.996, 12.819], [7.568, 2.586, 13.68], [0.946, 1.65, 8.325], [8.1, 6.937, 9.114], [2.76, 8.645, 8.094], [5.895, 1.412, 9.588], [5.658, 4.588, 12.774], [8.089, 6.135, 5.457], [7.242, 4.876, 6.103], [6.228, 8.784, 14.739], [4.502, 2.283, 9.582], [4.766, 3.188, 12.582], [6.336, 0.711, 5.201], [6.693, 6.189, 9.322], [0.896, 6.347, 14.724], [6.229, 2.314, 7.24], [1.207, 3.31, 14.49], [4.562, 0.625, 13.519], [0.662, 1.818, 6.714], [0.393, 9.435, 6.107], [3.767, 2.085, 8.174], [6.037, 2.273, 5.642], [2.039, 2.406, 6.138], [8.977, 3.139, 7.912], [6.831, 1.205, 8.241], [1.71, 1.122, 9.718], [0.237, 0.528, 5.808], [6.647, 10.227, 7.62], [4.456, 2.57, 5.502], [3.451, 2.866, 6.757], [9.156, 8.399, 11.455], [1.895, 8.942, 5.665], [0.076, 6.274, 10.174], [9.952, 2.892, 6.629], [6.951, 3.549, 5.131], [3.434, 4.455, 7.039], [9.718, 8.455, 5.514], [8.378, 7.651, 6.049], [4.919, 3.886, 9.621], [0.921, 4.923, 10.508], [3.227, 8.516, 6.52], [9.819, 9.762, 11.844], [8.785, 2.828, 14.758], [6.237, 2.369, 14.611], [3.613, 6.975, 6.192], [5.419, 5.179, 14.23], [5.342, 5.562, 11.438], [6.135, 9.835, 6.122], [9.123, 5.826, 9.677], [0.512, 7.299, 8.958], [10.287, 7.168, 11.526], [0.296, 9.447, 7.72], [5.799, 5.492, 6.497], [4.26, 6.951, 16.885], [1.512, 9.982, 9.875], [1.398, 0.222, 23.339], [5.233, 8.977, 22.86], [0.983, 8.896, 19.059], [0.03, 0.226, 24.812], [0.52, 0.306, 21.136], [9.235, 1.972, 24.44], [1.397, 7.222, 23.338], [9.235, 8.971, 24.442], [2.942, 0.543, 16.815], [9.096, 5.333, 18.988], [3.442, 7.215, 15.41], [8.866, 9.496, 19.417], [5.278, 7.225, 24.818], [2.461, 7.536, 19.187], [8.09, 0.222, 24.868], [5.159, 5.382, 20.743], [2.51, 1.972, 23.056], [7.729, 3.814, 19.685], [2.504, 1.731, 19.458], [8.021, 1.339, 12.809], [0.03, 7.225, 24.813], [8.089, 3.723, 24.867], [3.982, 8.971, 24.443], [6.646, 7.223, 23.344], [9.187, 3.935, 21.102], [10.482, 5.478, 22.855], [9.249, 2.545, 17.0], [7.758, 1.973, 23.056], [3.775, 4.196, 20.068], [5.496, 1.236, 18.584], [10.362, 5.909, 17.497], [1.397, 3.723, 23.339], [5.196, 8.842, 20.78], [8.089, 7.222, 24.869], [5.278, 0.224, 24.817], [7.759, 5.474, 23.055], [9.244, 7.495, 17.202], [7.225, 0.333, 19.213], [7.76, 8.972, 23.056], [5.278, 3.724, 24.818], [3.982, 5.472, 24.444], [8.311, 1.829, 20.054], [9.174, 7.205, 20.768], [3.983, 1.971, 24.445], [3.7, 0.464, 18.658], [3.442, 9.5, 20.008], [10.483, 8.977, 22.856], [5.232, 5.477, 22.861], [2.242, 3.132, 17.072], [0.03, 3.724, 24.811], [2.837, 3.723, 24.867], [6.117, 9.086, 18.989], [6.386, 7.2, 21.194], [10.252, 2.137, 20.694], [6.468, 3.851, 21.24], [6.647, 0.222, 23.345], [1.243, 7.29, 21.153], [6.331, 5.252, 19.105], [3.985, 7.037, 20.376], [2.838, 0.222, 24.867], [10.327, 5.6, 20.764], [10.482, 1.977, 22.854], [2.511, 8.973, 23.052], [6.46, 10.458, 21.145], [9.234, 5.472, 24.441], [6.646, 3.723, 23.344], [5.231, 1.978, 22.86], [2.182, 3.642, 19.205], [9.966, 4.436, 16.317], [2.837, 7.222, 24.866], [10.32, 8.912, 20.718], [2.51, 5.473, 23.054], [10.454, 2.775, 18.703], [7.534, 3.356, 17.638], [9.836, 4.937, 13.977], [5.565, 4.335, 16.474], [7.764, 8.202, 14.34], [3.714, 5.568, 17.532], [3.722, 9.746, 15.106], [1.467, 7.136, 17.14], [1.206, 5.635, 19.131], [1.472, 8.928, 15.256], [10.224, 1.106, 13.069], [1.184, 3.679, 21.053], [1.969, 2.195, 15.575], [3.836, 2.704, 15.107], [8.971, 9.312, 14.837], [8.071, 6.614, 14.884], [2.083, 0.896, 14.341], [0.333, 1.42, 16.136], [7.532, 7.292, 18.833], [8.487, 0.711, 17.424], [3.764, 8.275, 17.708], [7.942, 8.01, 12.555], [10.298, 9.647, 17.187], [9.924, 3.5, 12.122]]}, "structure_after_r2SCAN": {"cell_angstrom": [10.5, 10.5, 30.0], "elements": "O O Si Si O O O O O Si O O O Si Si Si O O Si O Si O O Si O Si O Si O O O O O O O Si Si O Si O Si Si Si O O O Si Si O Si O O O O Si O O Si O O O O O O Si O O O O O Si O Hf O O O O Hf Hf Hf O O O O O Hf O Hf O Hf O O O O Hf Hf O O Hf O O O Hf Hf Hf O O O O Hf O O Hf O O Hf Hf O O O O O O O O Hf O Hf O O O O Hf O O O Hf Hf O Hf O O Hf O O O La La Tc O La O O O La O Tc O O O O O La O O O La O", "tags": "010111000101001111101011001110110110000000100001010000011011101101010011221212221111212121112222121211121222112221121122122111121112122122211212111111111111111111111111", "positions_angstrom": [[4.548, 9.423, 6.172], [9.768, 3.526, 9.24], [1.286, 8.733, 8.782], [-0.03, 3.564, 10.686], [4.295, 7.757, 16.224], [3.16, 1.585, 10.341], [8.358, 1.677, 8.343], [8.595, 7.397, 7.636], [8.01, 4.345, 7.448], [5.21, 5.516, 9.732], [7.079, 8.586, 5.683], [0.724, 2.076, 10.816], [4.397, 6.359, 8.559], [4.321, 5.8, 7.063], [0.29, 8.553, 15.112], [4.001, 2.851, 13.8], [8.088, 8.216, 10.005], [6.632, 4.499, 12.738], [6.858, 3.082, 13.63], [0.946, 1.65, 8.325], [8.024, 6.88, 9.072], [2.76, 8.645, 8.094], [5.874, 1.425, 9.577], [5.062, 5.122, 12.661], [8.089, 6.135, 5.457], [7.242, 4.876, 6.103], [5.328, 9.007, 13.684], [4.471, 2.291, 9.594], [4.104, 3.805, 12.471], [6.336, 0.711, 5.201], [6.688, 6.019, 9.282], [-0.717, 7.561, 14.404], [6.229, 2.314, 7.24], [0.547, 4.596, 14.424], [3.708, 1.335, 13.455], [0.662, 1.818, 6.714], [0.393, 9.435, 6.107], [3.767, 2.085, 8.174], [6.037, 2.273, 5.642], [2.039, 2.406, 6.138], [8.977, 3.139, 7.912], [6.831, 1.205, 8.241], [1.637, 1.155, 9.766], [0.237, 0.528, 5.808], [6.647, 10.227, 7.62], [4.456, 2.57, 5.502], [3.451, 2.866, 6.757], [8.874, 8.421, 11.408], [1.895, 8.942, 5.665], [0.025, 6.342, 10.2], [9.952, 2.892, 6.629], [6.951, 3.549, 5.131], [3.434, 4.455, 7.039], [9.718, 8.455, 5.514], [8.378, 7.651, 6.049], [4.894, 3.892, 9.707], [0.849, 5.001, 10.598], [3.227, 8.516, 6.52], [9.278, 9.898, 11.721], [8.056, 3.488, 14.65], [5.494, 2.954, 14.503], [3.613, 6.975, 6.192], [4.74, 5.862, 14.02], [4.947, 5.986, 11.262], [6.135, 9.835, 6.122], [9.095, 5.851, 9.685], [0.512, 7.299, 8.958], [10.127, 7.311, 11.484], [0.296, 9.447, 7.72], [5.799, 5.492, 6.497], [2.753, 8.01, 16.549], [1.454, 9.994, 9.891], [0.057, 1.494, 23.002], [3.892, 10.248, 22.522], [-0.308, 10.101, 18.739], [-1.312, 1.498, 24.474], [-0.798, 1.558, 20.782], [7.894, 3.244, 24.102], [0.056, 8.494, 23.0], [7.894, 10.242, 24.104], [1.921, 1.637, 16.53], [7.745, 6.532, 18.643], [1.917, 8.185, 15.058], [7.554, 10.712, 19.102], [3.937, 8.497, 24.48], [1.145, 8.685, 18.829], [6.748, 1.494, 24.53], [3.826, 6.64, 20.431], [1.168, 3.244, 22.718], [6.398, 5.033, 19.375], [1.357, 3.022, 19.176], [7.322, 1.811, 12.809], [-1.311, 8.497, 24.475], [6.748, 4.994, 24.529], [2.641, 10.243, 24.106], [5.305, 8.494, 23.007], [7.836, 5.178, 20.777], [9.141, 6.75, 22.517], [8.094, 3.703, 16.789], [6.416, 3.244, 22.718], [2.366, 5.492, 19.957], [4.354, 2.614, 18.191], [8.976, 7.102, 17.128], [0.056, 4.994, 23.001], [3.846, 10.1, 20.46], [6.748, 8.493, 24.531], [3.937, 1.496, 24.479], [6.417, 6.745, 22.717], [7.839, 8.717, 17.0], [5.943, 1.553, 18.909], [6.419, 10.243, 22.718], [3.937, 4.996, 24.481], [2.64, 6.744, 24.107], [7.075, 3.084, 19.627], [7.852, 8.446, 20.426], [2.641, 3.243, 24.107], [2.569, 1.773, 18.403], [2.159, 10.768, 19.634], [9.142, 10.248, 22.518], [3.89, 6.749, 22.523], [1.596, 4.274, 16.846], [-1.312, 4.995, 24.473], [1.496, 4.995, 24.529], [4.746, 10.378, 18.615], [5.058, 8.463, 20.831], [8.964, 3.396, 20.409], [5.134, 5.115, 20.896], [5.306, 1.493, 23.007], [-0.082, 8.516, 20.8], [4.951, 6.427, 18.713], [2.67, 8.321, 20.044], [1.496, 1.494, 24.529], [8.998, 6.833, 20.429], [9.141, 3.249, 22.516], [1.17, 10.244, 22.714], [5.138, 11.731, 20.775], [7.893, 6.744, 24.103], [5.305, 4.994, 23.007], [3.89, 3.249, 22.523], [0.926, 4.904, 18.862], [8.89, 5.496, 16.015], [1.495, 8.494, 24.528], [9.032, 10.151, 20.401], [1.169, 6.744, 22.716], [9.346, 3.976, 18.412], [6.383, 4.59, 17.266], [8.973, 5.525, 13.62], [4.344, 5.365, 16.323], [6.922, 8.538, 13.952], [2.125, 6.867, 17.49], [2.559, 10.683, 14.914], [-0.045, 8.489, 16.714], [-0.19, 6.889, 18.734], [0.152, 10.116, 14.673], [9.536, 1.304, 12.917], [-0.155, 4.955, 20.707], [1.063, 3.279, 15.423], [3.06, 3.542, 14.951], [7.775, 9.923, 14.483], [6.952, 7.279, 15.107], [1.134, 2.051, 14.083], [-0.455, 2.655, 16.09], [6.2, 8.519, 18.622], [7.308, 1.872, 17.067], [2.405, 9.444, 17.259], [7.716, 7.808, 12.493], [8.939, 10.73, 16.948], [9.6, 3.635, 12.02]]}, "run_times": ["melt and quench of 2 cells with the learned potential PET-MAD, 64 runs (168 atoms): 2,134 to 11,784 s each on 4 vCPUs (AMD EPYC, Intel Xeon).", "r²SCAN relaxation, 128 runs (168 atoms): 155 to 1,141 s each on 16 vCPUs (AMD EPYC, Intel Xeon).", "HSE06 single point, 4 runs (168 atoms): 984 to 2,833 s each on 16 vCPUs (AMD EPYC, Intel Xeon)."]}